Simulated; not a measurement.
{"formula": "Y8Ge3SbTe4", "space_group": "R-3m", "property": "optical response and colour of a metal", "method": {"name": "r²SCAN+rVV10", "program": "dft", "known_error": "In our tests on 21 metals, its reflectance near 633 nm missed the measured one by 4 percentage points in the median, but by 19 to 28 in copper, TiN and AuAl₂, and in an earlier test by 38 in VN."}, "notes": ["The spectrum is that of independent particles, without local fields or spin–orbit coupling. The free electrons' damping isn't calculated, but taken as 0.1 eV. The transitions between bands are smeared by 0.1 eV, and their lifetimes, which would smooth peaks and dips, are left out.", "A reflectance is a flat surface's at normal incidence, and the colour is that of its mirror reflection in daylight. They and ε are means over polarisations. The film is free-standing and has that mean ε, and the sunlight is AM1.5G. The sphere is far smaller than the wavelength, and a value for a range is a mean over photon energy.", "The lowest plasmon is taken as the first energy at which ε₁ rises through zero with an ε₂ under 2, or under 5 if that zero is sharp. The strongest peak of energy loss can lie far higher."], "structure": {"cell": {"a": 8.54, "c": 21.232}, "sites": [["Y", "6c", 0, 0, 0.2399], ["Y", "18h", 0.1608, 0.8392, 0.0921], ["Ge", "9d", 0.5, 0, 0.5], ["Sb", "3b", 0, 0, 0.5], ["Te", "3a", 0, 0, 0], ["Te", "9e", 0.5, 0, 0]], "relaxed_in": "r²SCAN+rVV10", "starting_structure": "a calculated one from the Alexandria database"}, "values": {"unscreened_plasma_energy_of_free_electrons_eV": 2.71, "least_unscreened_plasma_energy_over_polarisations_eV": 2.61, "polarisation_of_plasmon_and_onset": "none, as they are those of the mean ε", "lowest_plasmon_eV": 0.71, "interband_onset_eV": null, "width_of_clear_window_above_plasmon_eV": 0.19, "reflectance_percent": {"450 nm": 33, "550 nm": 37, "633 nm": 39, "650 nm": 39}, "permittivity_at_633_nm": {"ε1": 7.5, "ε2": 12}, "interband_ε2": {"0.5 eV": 0.74, "0.75 eV": 0.28, "1 eV": 1.9, "1.25 eV": 8.1, "1.5 eV": 12, "2 eV": 12, "3 eV": 8.1, "5 eV": 11}, "colour_CIELAB": {"L*": 67, "a*": 2, "b*": 5, "C*": 5}, "sunlight_absorbed_by_an_opaque_piece_percent": 63, "daylight_through_a_10_nm_film_percent": 39, "width_of_hyperbolic_range_eV": 0.0, "absorption_of_a_small_sphere_in_water_um2_per_um3": {"400 to 700 nm": 14, "700 to 1350 nm": 3.8}, "mean_interband_ε2_from_800_to_2500_nm": 4.5}, "ground_state": {"method": "r²SCAN+rVV10", "program": "dft", "energy_above_hull_meV_per_atom": 0, "magnetic_order": "none"}, "notes_on_the_results": {"notes": ["The free electrons' plasma energy is 2.71 eV (2.8 across c and 2.6 along c). With the transitions between bands, the lowest plasmon lies at 0.71 eV, where the mean ε₁ rises through zero and ε₂, with the free electrons' part, is 2.3. With such a loss a zero counts only if its width is under a fifth of its energy, and this one's width is 0.09 eV, which depends on the assumed damping. By axis, the lowest plasmons are: 0.71 eV across c and 0.70 eV along c.", "Up to 8 eV, the mean ε₂ of the transitions between bands has local peaks of 12 at 1.6 eV and 11 at 4.9 eV. It is already over 1 at 0.3 eV, the lowest energy that is looked at, so no onset is given. But it falls under 1 higher up. Counting only energies below 5 eV, it stays there longest from 0.47 eV, and that stretch ends at 0.90 eV. It stays under 1 from the plasmon up to 0.90 eV, which is a clear window of 0.19 eV.", "Between 0.5 and 5 eV, a small sphere of it in water absorbs with its most prominent peak at 0.65 eV, where its cross-section for each volume is 22 μm² per μm³ and ε is −3.7 + 3.1i for the polarisation that absorbs most. By 5 eV that cross-section has risen further, to 42. The sphere's plasmon needs ε₁ near −3.5 and a small ε₂.", "From 5.21 eV to 5.74 eV, ε₁ is negative for one polarisation and positive for another, and that is the widest of several such stretches. But to count as hyperbolic it has to be larger in size than ε₂ in both, and no such range is 0.05 eV wide. Within that stretch it comes nearest at 5.35 eV, where ε is −1.0 + 10i across c and 0.79 + 7.9i along c."]}, "run_times": {"this_property": ["r²SCAN+rVV10 single point with independent-particle optics (16 atoms, 5×5×5 k-mesh, 269 bands, k·p interpolation between the k-points): 44 s on 16 vCPUs (AMD EPYC)."]}}